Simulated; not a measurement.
{"formula": "Co", "space_group": "P6_3/mmc", "property": "sound speeds, the Debye temperature, and rough estimates of the thermal conductivity", "method": {"name": "Christoffel's equation for sound, starting from the crystal as relaxed in PBE+D3", "program": "dft", "run_in": "PBE+D3", "by_quantity": ["Debye temperature, longitudinal speed of sound, transverse speed of sound: PBE+D3, from the elastic constants"], "in_general": "The elastic constants, from strained cells in the ground state's own method, give the speeds and the Debye temperature. Cahill's model gives the conductivity of a glass, and Slack's formula a rough one for the crystal, with no scattering calculated and the anharmonicity guessed from Poisson's ratio. In our test on 51 measured crystals, with r²SCAN's elastic constants, Slack's was typically off by a factor of 2.6, either way. The ground state's own program gives the stresses. Our own scripts fit the elastic constants to them, and apply the published formulas."}, "structure": {"cell": {"a": 2.47, "c": 3.991}, "sites": [["Co", "2c", "1/3", "2/3", 0.25]], "relaxed_in": "PBE+D3", "starting_structure": "a measured one from the Crystallography Open Database"}, "values": {"longitudinal_sound_speed_of_a_polycrystal_in_km/s": 6.48, "shear_sound_speed_of_a_polycrystal_in_km/s": 3.55, "Debye_mean_of_the_sound_speeds_in_km/s": 3.94, "highest_sound_speed_in_any_direction_in_km/s": 6.97, "lowest_sound_speed_in_any_direction_in_km/s": 3.38, "acoustic_impedance_of_a_polycrystal_in_MRayl": 60.1, "Debye_temperature_from_the_elastic_constants_in_K": 535, "least_lattice_thermal_conductivity_at_300_K_by_Cahill's_model_in_W/(m_K)": 1.28, "lattice_thermal_conductivity_at_300_K_by_Slack's_formula_in_W/(m_K)": null}, "notes_on_the_results": {"notes": ["Sound, from the elastic constants by the DFT code's PBE+D3: in a polycrystal 6.48 km/s lengthwise and 3.55 in shear, from a bulk modulus of 234 GPa, a shear modulus of 117 GPa and a density of 9.28 g/cm³. Its acoustic impedance is 60.1 MRayl.", "The three waves' speeds in km/s are 6.54, 3.41 and 3.38 along a; 6.97, 3.41 and 3.41 along c. Over all directions they range from 3.38 to 6.97.", "Debye temperature: 535 K, from a mean speed of 3.94 km/s, which is over the single crystal's directions and weights the slowest waves most.", "Cahill's model gives 1.28 W/(m K) at 300 K for the conductivity that its lattice would have as a glass, which is roughly the least that it could have.", "In PBE+D3 it is a metal, whose electrons carry and scatter heat, so Slack's estimate is left out."]}, "run_times": {"this_calculation": ["PBE+D3 relaxation in a fixed cell for the elastic constants, 5 runs (2 atoms, 22,869 k-points, spin-polarised): from 5 s (1 step) to 3.2 min (5 steps) on 16 vCPUs, summing to 4.7 min."]}}